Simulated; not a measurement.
{"material": "amorphous In₈₃W₁₇ oxide", "nominal_atomic_percent": {"In": 30.13, "O": 63.7, "W": 6.17}, "how_its_cells_were_made": "The learned potential PET-MAD-S 1.6 cooled 6 melts of about 100 atoms (starting temperature 3000 to 3600 K) at 65 to 80 K/ps, with its pressure corrected to DFT's, to 45% of their starting temperature, and then to 300 K in a few ps. VASP, in r²SCAN+rVV10 without spin, then relaxed each glass's atoms and volume at 0 K. Springs kept the hot anions from pairing. So fast a quench leaves more disorder than a real glass has, and the composition may really crystallise or unmix.", "cell": "Number 1 of 6. One cell's values scatter about the glass's.", "atoms_in_the_cell": {"In": 30, "O": 63, "W": 6}, "structure": {"method": "A learned potential's quench, last relaxed in r²SCAN+rVV10 by our DFT code.", "cubic_cell_side_angstrom": 11.091, "positions_angstrom": {"In": [[5.95, 0.38, 4.77], [2.67, 4.81, 0.99], [6.62, 2.71, 7.14], [4.3, 3.27, 4.82], [0.77, 7.28, 3.61], [1.24, 3.43, 3.66], [9.32, 9.74, 3.67], [10.04, 4.07, 0.85], [5.44, 8.21, 7.65], [6.33, 9.34, 2.15], [8.05, 0.94, 1.64], [2.29, 6.14, 6.28], [1.09, 10.89, 5.14], [2.92, 9.35, 1.18], [6.72, 2.86, 10.39], [5.72, 10.86, 10.32], [10.34, 4.93, 6.02], [4.13, 1.94, 1.85], [3.1, 7.14, 9.63], [3.87, 0.13, 7.2], [0.65, 0.75, 1.79], [5.93, 5.8, 5.51], [10.0, 1.65, 9.59], [8.33, 8.89, 10.19], [7.92, 5.84, 8.5], [0.21, 5.1, 9.25], [0.09, 7.43, 0.82], [2.59, 1.46, 10.28], [7.67, 10.73, 7.58], [0.36, 9.86, 9.64]], "O": [[10.22, 5.88, 10.86], [3.5, 3.04, 0.17], [10.2, 8.92, 10.92], [2.73, 0.45, 1.13], [5.66, 10.15, 6.68], [0.88, 5.39, 4.66], [3.18, 3.7, 2.86], [3.34, 7.53, 7.61], [5.18, 7.08, 9.54], [4.91, 10.07, 3.59], [6.62, 5.91, 3.56], [6.62, 7.35, 1.43], [1.5, 1.13, 3.65], [1.18, 4.57, 7.33], [10.08, 0.53, 5.05], [8.77, 9.43, 6.16], [8.65, 2.39, 0.16], [5.17, 1.86, 3.55], [2.33, 7.74, 4.9], [9.94, 7.57, 2.68], [9.89, 11.06, 2.1], [10.91, 2.22, 7.63], [4.86, 1.68, 6.29], [7.63, 1.05, 5.97], [2.04, 5.48, 10.1], [6.83, 6.79, 7.06], [2.25, 2.96, 5.55], [8.87, 5.16, 2.2], [3.77, 8.03, 2.76], [8.97, 6.12, 4.91], [10.99, 9.1, 4.87], [8.39, 2.33, 3.44], [0.64, 0.63, 10.48], [7.42, 10.87, 3.29], [1.22, 6.0, 1.89], [6.8, 4.07, 8.73], [9.71, 5.16, 7.97], [3.95, 5.17, 5.63], [4.86, 9.5, 0.6], [0.44, 9.63, 7.56], [7.73, 8.31, 3.5], [6.7, 9.43, 8.97], [4.13, 6.33, 0.58], [8.67, 3.28, 6.35], [2.68, 2.66, 8.53], [0.05, 7.02, 6.53], [6.74, 1.27, 8.84], [1.89, 8.61, 10.48], [5.1, 7.82, 5.33], [9.34, 10.88, 8.98], [7.56, 6.88, 10.23], [1.15, 8.96, 2.16], [3.09, 10.13, 5.38], [7.46, 10.24, 0.5], [1.85, 0.75, 6.93], [11.01, 3.29, 10.19], [6.25, 3.8, 5.45], [10.63, 3.12, 4.89], [3.85, 0.07, 9.29], [5.94, 1.45, 0.64], [0.36, 2.91, 1.83], [9.39, 8.03, 8.32], [6.34, 4.69, 0.35]], "W": [[5.93, 6.4, 0.1], [8.3, 6.48, 3.3], [1.51, 2.62, 7.2], [3.87, 8.69, 4.41], [10.27, 8.57, 6.84], [9.1, 2.06, 5.02]]}}, "density": {"method": "The volume that VASP's r²SCAN+rVV10 gave after the learned potential's quench.", "known_error": "It was 4% from the measured density (root mean square) in 45 oxide glasses and dense films.", "g_per_cm3": 6.76}, "thermal_conductivity": {"method": "Calculated by the harmonic theory of Allen and Feldman, in r²SCAN+rVV10 without spin, by our plane-wave PAW DFT code. That relaxed the cell's atoms again at its volume, to 0.003 eV/Å, and found its force constants by perturbation theory, at 500 eV and Γ. They were interpolated to 4×4×4 wavevectors, with the long-ranged forces of the Born charges. A mode's diffusivity sums its couplings to the others by the heat flux, and we gave that sum's delta function a Gaussian's standard deviation of 0.99 meV, which is four spacings of the lower half of the modes. The modes have Bose–Einstein statistics, and the structure is frozen at every temperature. Anharmonicity, the long free paths of sound waves, any electrons' heat and a film's interfaces are left out.", "known_error": "It usually reads low, and it failed its check on films. For about 55 bulk oxide glasses at room temperature, it gave a median 0.8 of the measured value, and 0.65 to 1.1 for eight in ten. About a quarter of those were measured as diffusivities, which we multiplied by our own heat capacities. For 19 oxide and nitride films the median was 0.8 too, but that range was 0.5 to 1.6, and it predicted the changes between one laboratory's films no better than assuming none. In–Zn and In–Ga–Zn oxides read 0.45 to 0.75, and no oxide of Hf or Zr could be checked. Other temperatures are nearly unchecked, and the cold values can be much lower still, as Si₃N₄'s was at 100 K.", "at_300_k_w_per_m_k": 0.662, "along_x_y_and_z_at_300_k_w_per_m_k": [0.634, 0.659, 0.693], "by_temperature_w_per_m_k": {"100 K": 0.394, "150 K": 0.504, "200 K": 0.577, "250 K": 0.628, "300 K": 0.662, "400 K": 0.704, "500 K": 0.727, "600 K": 0.74}}, "dielectric_response": {"method": "Perturbation theory in r²SCAN+rVV10 by our DFT code, on a shifted 2×2×2 mesh, with the ions' part from the harmonic modes at Γ. One soft mode can dominate that part in a cell.", "known_error": "These weren't themselves checked against measurements. In 356 oxide cells both constants were a median 2% above those of a method in VASP, whose static constant erred by about 25% against measured oxides. That one was 1.6 to 1.8 times too high for five of nine films with much La or Zr, and only 0.4 to 0.6 of the four highest measured constants, those of Nb₂O₅, SrTa₂O₆, LaLuO₃ and a bismuth borate.", "electronic_dielectric_constant": 4.29, "static_dielectric_constant": 15.0, "mean_born_charges_e": {"In": 3.35, "O": -2.11, "W": 5.48}}, "run_times": ["r²SCAN+rVV10 relaxation, perturbation theory with a field and Allen–Feldman sums in our DFT code (99 atoms): 720 s on 16 vCPUs (AMD EPYC)."]}